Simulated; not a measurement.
{"formula": "LaPdIn", "space_group": "P-62m", "property": "surface energy and work function", "of": {"face": "(1 0 -1 0)", "termination": "La, with Pd at 0.55 Å beneath it as cut"}, "method": {"name": "r²SCAN on a slab", "program": "dft", "known_error": "In our r²SCAN tests, work functions were 0.2 eV too low on average and up to 0.7 (37 faces of 16 crystals), and five elements' mean surface energies within 21% of measurement; compounds' are untested."}, "notes": ["The surface stress is rough: in our test on one face of a metal, it went from 0.8 to 1.9 N/m with the mesh and the thickness.", "The cut breaks 12.4 La–In (3.37 Å), 12.4 La–Pd (3.13 Å) and 6.2 Pd–In (3.00 Å) bonds per nm², for the two new faces together.", "The slab is bare and stoichiometric. A learned potential (PET-OMat) chose its cut and starting positions, from which r²SCAN relaxed it. A reconstruction may have been missed, and no other thickness was tried."], "structure": {"cell": {"a": 7.789, "c": 4.147}, "sites": [["La", "3f", 0.4146, 0, 0], ["Pd", "1a", 0, 0, 0], ["Pd", "2d", "1/3", "2/3", 0.5], ["In", "3g", 0.7552, 0, 0.5]], "relaxed_in": "r²SCAN", "starting_structure": "a calculated one from the Open Quantum Materials Database", "slab": {"atoms": 18, "thickness_A": 13.5, "surface_cell": {"a": 4.15, "b": 7.79, "gamma": 90.0}}}, "values": {"surface_energy_J_per_m2": 1.13, "work_function_eV": 2.79, "tensile_surface_stress_averaged_over_directions_N_per_m": 1.0, "outer_atoms_move_out_from_slab_middle_A": {"La": -0.23}}, "ground_state": {"method": "r²SCAN", "program": "dft", "energy_above_hull_meV_per_atom": 0, "magnetic_order": "none"}, "run_times": {"this_property": ["The learned potential PET-OMat, first guess at the structure, which DFT may not use (9 atoms): 13 s on 4 vCPUs (AMD EPYC).", "The learned potential PET-OMat, screening and relaxations of candidate slabs, 3 runs (at most 112 atoms): from 17 s (1 face) to 1.9 min (10 faces) on 16 vCPUs, summing to 2.9 min.", "r²SCAN relaxation in a fixed cell, 4 runs (cell with vacuum): from 37 s (18 atoms, 45 k-points, 5 steps) to 7.2 min (72 atoms, 15 k-points, 5 steps) on 16 vCPUs (AMD EPYC), summing to 10 min.", "r²SCAN single point, 5 runs: from 28 s (27 atoms, 49 k-points, cell with vacuum) to 8.0 min (72 atoms, 28 k-points, cell with vacuum) on 16 vCPUs (AMD EPYC), summing to 14 min.", "r²SCAN single point, 3 runs (9 atoms): from 33 s (784 k-points) to 2.6 min (1,127 k-points) on 4 vCPUs (AMD EPYC), summing to 4.7 min.", "Together these used 7.6 vCPU-hours.", "These runs were for 4 cuts of its faces together."]}}